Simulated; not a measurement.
{"formula": "BaCe2ZnP4", "space_group": "Cmcm", "property": "electric field gradients and quadrupole couplings", "method": {"name": "r²SCAN+rVV10", "program": "dft", "known_error": "In our tests on 74 crystals, 83 quadrupole couplings of various elements lay typically 10% from the measured ones, and within 25% four times in five, though small ones can be far off."}, "notes": ["The gradients are for atoms at rest. Vzz is the tensor's principal value of largest size. A coupling is the size of eQVzz/h, for the isotope's tabulated quadrupole moment Q (Stone, IAEA, INDC(NDS)-0833, 2021). A site's number counts its element's sites in the structure's order.", "Spin–orbit coupling is left out, which can move the gradients at and beside Ce. In our tests it moved some heavy elements' by next to nothing, and Bi's in Bi₂Se₃ by over half.", "The remaining notes are on the crystal's structure and ground state.", "r²SCAN leaves the 4f electron of trivalent Ce at the Fermi level, which can make an insulator a metal. A partly filled 4f shell has several states in r²SCAN, and a calculation can end in one that is up to 0.1 eV per atom above the lowest."], "caution": "Some of these results are doubtful; see the notes after them.", "structure": {"cell": {"a": 4.13, "b": 13.932, "c": 13.795}, "sites": [["Ba", "4c", 0, 0.1088, 0.25], ["Ce", "8f", 0, 0.3674, 0.0571], ["Zn", "4c", 0, 0.8414, 0.25], ["P", "4a", 0, 0, 0], ["P", "4c", 0, 0.433, 0.25], ["P", "8f", 0, 0.2599, 0.6125]], "relaxed_in": "r²SCAN+rVV10", "starting_structure": "a calculated one from the Alexandria database"}, "values": {"sites": {"Ba": {"Vzz_1e21_V_per_m2": -1.2, "asymmetry": 0.5, "isotope": "137Ba", "quadrupole_coupling_size_MHz": 6.86, "highest_NQR_line_MHz": 3.57}, "Ce": {"Vzz_1e21_V_per_m2": null}, "Zn": {"Vzz_1e21_V_per_m2": 1.66, "asymmetry": 0.31, "Vzz_axis": "along b", "isotope": "67Zn", "quadrupole_coupling_size_MHz": 4.91, "highest_NQR_line_MHz": 1.45}, "P1": {"Vzz_1e21_V_per_m2": 3.8, "asymmetry": 0.03}, "P2": {"Vzz_1e21_V_per_m2": -4.69, "asymmetry": 0.87}, "P3": {"Vzz_1e21_V_per_m2": 2.11, "asymmetry": 0.56}}}, "ground_state": {"method": "r²SCAN+rVV10", "program": "dft", "energy_above_hull_meV_per_atom": 45, "magnetic_order": "none"}, "notes_on_the_results": {"notes": ["In 10²¹ V/m², Vzz comes out as +3.27 (asymmetry 0.09) at Ce. That isn't given as a value, since the f shell may be partly filled, and this calculation can't be relied on for which of its orbitals are filled.", "Where the asymmetry is near 1, Vzz's sign and axis say little.", "The remaining notes are on the crystal's structure and ground state.", "At its size, the gap in r²SCAN+rVV10 is typically 20 to 40% too narrow, by our tests, and can be under half the real one.", "Its Ce comes out tetravalent, with no moment, which is doubtful in a compound without N, O, F or Cl: in our tests Ce was trivalent in all 30 such compounds that had a gap and a measured structure, though most of their formulas ask for that. So the real crystal, if it exists, may have moments on Ce, and then a narrower gap or none, whatever the method's usual error."]}, "run_times": {"this_property": ["r²SCAN+rVV10 single point with electric field gradients (16 atoms, 96 k-points): 1.9 min on 4 vCPUs (Intel Xeon)."]}}